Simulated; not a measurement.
{"formula": "Mg17AgZn11", "space_group": "Cm", "property": "plasma frequency and Fermi velocity", "method": {"name": "r²SCAN", "program": "The DFT code and BoltzTraP2 26.3.1", "known_error": "In our tests on 28 metals, its plasma frequencies missed the measured ones by 13% in the median and were mostly too high, most of all in the magnets Fe and FeSn, at 1.7 and 2.6 times the measured."}, "notes": ["The sums over the Fermi surface are at 300 K, without spin–orbit coupling. The plasma frequency is Drude's, unscreened. All electrons are taken to have one mean free path λ, which isn't calculated. Correlations that make electrons heavier are left out."], "caution": "Some of these results are doubtful; see the notes after them.", "structure": {"cell": {"a": 10.198, "b": 14.44, "c": 8.838, "beta": 125.59}, "sites": [["Mg", "2a", 0, 0, 0], ["Mg", "2a", -0.0032, 0, 0.6556], ["Mg", "2a", 0.3145, 0, 0.7128], ["Mg", "2a", 0.3462, 0, 0.3465], ["Mg", "2a", 0.6001, 0, 0.2832], ["Mg", "4b", 0.0149, 0.3009, 0.3152], ["Mg", "4b", 0.0391, 0.3567, 0.9983], ["Mg", "4b", 0.1975, 0.1986, 0.6837], ["Mg", "4b", 0.3274, 0.3296, 0.9981], ["Mg", "4b", 0.3415, 0.3423, 0.3949], ["Mg", "4b", 0.4412, 0.1595, 0.6], ["Ag", "2a", 0.8105, 0, 0.1762], ["Zn", "2a", 0.6282, 0, 0.8078], ["Zn", "4b", -0.0054, 0.1823, 0.8126], ["Zn", "4b", 0.0967, 0.0938, 0.3657], ["Zn", "4b", 0.1818, 0.1822, 0.1835], ["Zn", "4b", 0.2252, 0.4073, 0.6324], ["Zn", "4b", 0.2741, 0.0895, 0.9993]], "relaxed_in": "r²SCAN", "starting_structure": "a calculated one from the Alexandria database"}, "values": {"plasma_frequency_eV": 4.27, "rms_fermi_velocity_1e5_m_per_s": 6.29, "resistivity_times_mean_free_path_1e-16_ohm_m2": 18.4, "lowest_plasma_frequency_eV": 4.21, "highest_plasma_frequency_eV": 4.36, "resistivity_times_mean_free_path_along_best_axis_1e-16_ohm_m2": 17.7, "resistivity_times_mean_free_path_along_worst_axis_1e-16_ohm_m2": 18.8}, "ground_state": {"method": "r²SCAN", "program": "dft", "energy_above_hull_meV_per_atom": 34, "magnetic_order": "none"}, "notes_on_the_results": {"notes": ["The plasma frequency is 4.36 eV at 9° from the normal to the bc plane, 4.24 at 9° from c and 4.21 along b, with a root mean square of 4.27. On their own k-mesh, these sums have 0.32 states per eV and atom at the Fermi level.", "The resistivity times λ is 17.7 × 10⁻¹⁶ Ω m² normal to the bc plane, 18.6 along b and 18.8 along c, with a harmonic mean of 18.4.", "These figures aren't quite converged: between the two densest k-meshes that were used, the lowest, the middle and the highest plasma frequency differ by 0.17, 0.14 and 0.15 eV, and their root mean square by 4%.", "A check of the slopes at some points suggests that the interpolation makes the plasma frequency about 5% too low."]}, "run_times": {"this_property": ["r²SCAN single point with band energies, 19 runs (29 atoms, 90 k-points): from 56 s (bands at 53 k-points) to 19 min (bands at 791 k-points) on 16 vCPUs, summing to 2.3 h.", "BoltzTraP2, band interpolation and Boltzmann transport, 5 runs (29 atoms, 17 bands): from 5 s (53 irreducible k-points) to 34 s (2,373 irreducible k-points) on 4 vCPUs (Intel Xeon), summing to 61 s.", "BoltzTraP2, band interpolation and Boltzmann transport (29 atoms, 17 bands, 7,216 irreducible k-points): 2.6 min on 32 vCPUs (Intel Xeon).", "Together these used 38 vCPU-hours."]}}